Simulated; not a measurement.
{"formula": "TiCo4Al3", "space_group": "I4/mmm", "property": "orbital make-up of the electronic states", "method": {"name": "r²SCAN, with Löwdin's projections of the states", "program": "our DFT code", "known_error": "In our tests on 61 crystals, our DFT code and VASP agreed within 0.05 eV on a centre and 1 point on a share nine times in ten, but another choice of orbitals often changes a share by 10 to 60% of itself, and typically moves a centre by 0.1 eV, or by 0.3 for an early metal's d and 0.7 for a metal's p."}, "notes": ["Our DFT code projects the states on free atoms' orbitals, made orthogonal by Löwdin's method, and our own script averages over energy, so counts and shares are approximate.", "A shell's centre is the mean energy of the middle 80% of its filled states, over all its element's atoms, and its marks are the means around their 10% and 90% points. Its count includes its share of the bonds, so a formally empty shell has one too.", "Energies are from the Fermi level, and states are counted down to −12 eV, or −17 for Ti 3d and Al 3p. A shell may have gaps between its marks, so its centre is a mean and needn't be a level. Weight in a distant band can pull a mark far out, and the centre too.", "Densities of states are of both spins, and are converged to about 5%, except beside narrow peaks and in dips. Those at the Fermi level are averaged over about 0.1 eV, so beside a steep edge they take in its tail.", "The rest of the states lies in shells that aren't named, such as most elements' outer s, or in no orbital, as between the atoms. Most metals' empty p shells aren't projected on, so their neighbours' counts and shares take in part of that weight.", "The remaining notes are on the crystal's structure and ground state.", "r²SCAN puts the magnetic metals Cr, Fe and Co too low in energy beside many of their compounds, so one that has been made can seem unstable, most of all where that element is among its competing phases.", "r²SCAN can give a metal moments that are too large, or that the real one lacks, and can choose the wrong order."], "values": {"filled_shells": {"Ti 3d": {"electrons_per_atom": 2.9, "centre_eV": -2.58, "lower_mark_eV": -4.9, "upper_mark_eV": -1.0}, "Co 3d": {"electrons_per_atom": 8.0, "centre_eV": -2.16, "lower_mark_eV": -3.9, "upper_mark_eV": -1.0}, "Al 3p": {"electrons_per_atom": 2.4, "centre_eV": -4.05, "lower_mark_eV": -7.6, "upper_mark_eV": -1.4}}, "states_at_the_fermi_level_per_eV_per_atom": 0.25, "mean_states_per_eV_per_atom_in_ranges_from_the_fermi_level": {"−1.5 to 0 eV": 0.92, "−0.3 to 0 eV": 0.25, "0 to 0.3 eV": 0.28, "0 to 1.5 eV": 0.55}, "shares_at_the_fermi_level_percent": {"Co 3d": 52, "Al 3p": 18, "Ti 3d": 17, "the rest": 14}, "states_at_the_fermi_level_per_eV_per_atom_of_its_element": {"Ti 3d": 0.34, "Co 3d": 0.26, "Al 3p": 0.12}}, "structure": {"cell": {"a": 4.096, "c": 11.3}, "sites": [["Ti", "2a", 0, 0, 0], ["Co", "8g", 0, 0.5, 0.1262], ["Al", "2b", 0, 0, 0.5], ["Al", "4e", 0, 0, 0.2518]], "relaxed_in": "r²SCAN", "starting_structure": "a calculated one from the Alexandria database"}, "ground_state": {"method": "r²SCAN", "program": "our DFT code", "energy_above_hull_meV_per_atom": 14, "magnetic_order": "antiferromagnetic"}, "notes_on_the_results": {"notes": ["Within 1.5 eV of the Fermi level the density of states, per eV and atom and averaged over about 0.1 eV, is highest (2.28) at −1.35 eV. It stays above half of that from −2.33 to −1.12 eV, which reaches beyond those 1.5 eV. Within 1.5 eV of the Fermi level it is lowest (0.25) at −0.10 eV."]}, "run_times": {"this_property": ["Our DFT code, r²SCAN single point with density of states (8 atoms, 9×9×9 k-mesh, 17×17×17 k-mesh for the density of states, spin-polarised): 58 s on 16 vCPUs (AMD EPYC)."]}}